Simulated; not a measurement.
{"formula": "Ni8SbP2", "space_group": "C2/m", "property": "optical response and colour of a metal", "method": {"name": "r²SCAN", "program": "dft", "known_error": "In our tests on 21 metals, its reflectance near 633 nm missed the measured one by 4 percentage points in the median, but by 19 to 28 in copper, TiN and AuAl₂, and in an earlier test by 38 in VN."}, "notes": ["The spectrum is that of independent particles, without local fields or spin–orbit coupling. The free electrons' damping isn't calculated, but taken as 0.1 eV. The transitions between bands are smeared by 0.1 eV, and their lifetimes, which would smooth peaks and dips, are left out.", "A reflectance is a flat surface's at normal incidence, and the colour is that of its mirror reflection in daylight. They and ε are means over polarisations. The film is free-standing and has that mean ε, and the sunlight is AM1.5G. The sphere is far smaller than the wavelength, and a value for a range is a mean over photon energy.", "The lowest plasmon is taken as the first energy at which ε₁ rises through zero with an ε₂ under 2, or under 5 if that zero is sharp. The strongest peak of energy loss can lie far higher. Over 8 eV ε₁ often grazes zero, so the plasmon can be many eV wide, and another zero could have counted. Its energy hasn't been tested against measurement."], "values": {"unscreened_plasma_energy_of_free_electrons_eV": 3.72, "least_unscreened_plasma_energy_over_polarisations_eV": 2.85, "polarisation_of_plasmon_and_onset": "in the direction in which the crystal conducts best", "lowest_plasmon_eV": 20.01, "interband_onset_eV": null, "reflectance_percent": {"450 nm": 44, "550 nm": 50, "633 nm": 53, "650 nm": 53}, "permittivity_at_633_nm": {"ε1": -1.6, "ε2": 16}, "interband_ε2": {"0.5 eV": 58, "0.75 eV": 46, "1 eV": 34, "1.25 eV": 26, "1.5 eV": 22, "2 eV": 16, "3 eV": 11, "5 eV": 7.6}, "plasmonic_quality_−ε1/ε2_at_633_nm": 0.1, "colour_CIELAB": {"L*": 76, "a*": 1, "b*": 6, "C*": 6}, "sunlight_absorbed_by_an_opaque_piece_percent": 44, "daylight_through_a_10_nm_film_percent": 30, "width_of_hyperbolic_range_eV": 0.0, "absorption_of_a_small_sphere_in_water_um2_per_um3": {"400 to 700 nm": 18, "700 to 1350 nm": 6.0}, "mean_interband_ε2_from_800_to_2500_nm": 36}, "structure": {"cell": {"a": 6.695, "b": 9.934, "c": 4.072, "beta": 106.44}, "sites": [["Ni", "4g", 0, 0.2498, 0], ["Ni", "4i", 0.3939, 0, 0.188], ["Ni", "8j", 0.1971, 0.1307, 0.5896], ["Sb", "2a", 0, 0, 0], ["P", "4h", 0, 0.3192, 0.5]], "relaxed_in": "r²SCAN", "starting_structure": "a calculated one from the Alexandria database"}, "ground_state": {"method": "r²SCAN", "program": "dft", "energy_above_hull_meV_per_atom": 32, "magnetic_order": "none"}, "notes_on_the_results": {"notes": ["The free electrons' plasma energy is 3.72 eV (4.2 along b, 3.9 at 34° from a and 2.8 at 51° from c). The plasmon is given for light polarised in the direction in which the crystal conducts best. That polarisation's ε₁ first rises through zero at 1.77 eV, but with an ε₂ of 18 that is too damped to count as a plasmon. The lowest zero that is sharp, or has little loss, is the plasmon at 20.01 eV.", "For light polarised in the direction in which the crystal conducts best, the ε₂ of the transitions between bands is already over 1 at 0.3 eV, the lowest energy that is looked at, so no onset is given. A clear window, in which it stays under 1 just above the plasmon, is looked for only where the plasmon lies under 5 eV.", "At 633 nm, by axis, ε is −5.3 + 15i nearly perpendicular to the bc plane, −0.30 + 17i at 5° from c and 0.91 + 16i along b. Depending on the polarisation, the reflectance runs from 49 to 56%, a contrast of 7 points.", "The absorption of a small sphere of it in water has no strong, clear peak between 0.5 and 5 eV, but rises to 53 μm² per μm³ by 5 eV. The sphere's plasmon needs ε₁ near −3.5 and a small ε₂.", "From 6.35 eV to 8 eV, the highest that is looked at, ε₁ is negative for one polarisation and positive for another, and that is the widest of several such stretches. But to count as hyperbolic it has to be larger in size than ε₂ in both, and no such range is 0.05 eV wide. Within that stretch it comes nearest at 6.84 eV, where ε is −0.71 + 6.4i along b and 1.4 + 6.7i along c."]}, "run_times": {"this_property": ["r²SCAN single point with independent-particle optics (11 atoms, 540 k-points, 170 bands, k·p interpolation between the k-points): 2.3 min on 16 vCPUs (Intel Xeon)."]}}